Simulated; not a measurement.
{"material": "amorphous Ge₉Ag₅Te₆₆S₂₀", "nominal_atomic_percent": {"Ag": 5.0, "Ge": 9.0, "S": 20.0, "Te": 66.0}, "how_its_cells_were_made": "The learned potential PET-MAD-S 1.6 cooled 6 melts of about 100 atoms (starting temperature 1100 to 1400 K) at 12 to 15 K/ps, under 1 GPa and with its pressure corrected to DFT's, to 45% of their starting temperature, and then to 300 K in a few ps. VASP, in r²SCAN+rVV10 without spin, then relaxed each glass's atoms and volume at 0 K. The melts were cooled under a load, which was chosen to bring six trial glasses near their measured densities. So fast a quench leaves more disorder than a real glass has, and the composition may really crystallise or unmix.", "cell": "Number 1 of 6. One cell's values scatter about the glass's.", "atoms_in_the_cell": {"Ag": 4, "Ge": 9, "S": 20, "Te": 65}, "structure": {"method": "A learned potential's quench, last relaxed in r²SCAN+rVV10 by our DFT code.", "cubic_cell_side_angstrom": 14.631, "positions_angstrom": {"Ag": [[5.04, 5.09, 10.38], [2.85, 9.32, 8.06], [0.73, 11.26, 11.03], [10.39, 7.66, 9.92]], "Ge": [[10.51, 7.01, 5.19], [9.38, 13.84, 14.57], [11.73, 10.83, 10.17], [7.1, 6.49, 10.92], [8.2, 1.01, 3.74], [2.22, 13.68, 13.45], [10.79, 10.3, 4.07], [8.79, 12.84, 3.25], [12.52, 11.88, 6.37]], "S": [[11.74, 10.4, 12.34], [12.54, 13.61, 11.71], [8.9, 13.12, 12.48], [11.53, 14.33, 0.17], [9.13, 11.98, 1.2], [11.53, 8.94, 5.67], [6.83, 13.91, 3.28], [0.83, 11.14, 8.01], [7.62, 1.97, 5.62], [1.03, 4.69, 11.9], [5.88, 12.77, 9.4], [10.86, 1.84, 6.99], [8.59, 2.46, 2.02], [11.22, 2.53, 8.88], [14.49, 10.68, 6.26], [10.12, 14.5, 3.87], [12.33, 11.89, 4.0], [8.85, 11.23, 4.78], [13.2, 12.58, 10.04], [11.63, 5.52, 6.36]], "Te": [[0.09, 8.71, 2.35], [5.43, 0.26, 10.81], [4.2, 11.06, 6.27], [14.35, 6.78, 6.17], [3.58, 7.39, 11.92], [2.33, 5.72, 3.02], [5.89, 7.05, 2.11], [6.38, 3.11, 11.77], [12.71, 8.71, 8.97], [8.29, 9.28, 8.51], [13.7, 0.73, 2.86], [2.12, 2.37, 5.44], [7.55, 1.52, 9.55], [13.95, 1.93, 5.4], [0.57, 0.94, 14.25], [1.89, 2.56, 11.53], [2.37, 9.99, 4.11], [11.64, 1.89, 13.74], [9.02, 5.35, 9.49], [1.8, 4.56, 7.67], [2.57, 13.06, 7.25], [2.36, 7.68, 5.79], [4.97, 3.04, 3.17], [9.57, 3.54, 5.75], [4.67, 0.46, 6.52], [2.49, 2.14, 1.29], [0.28, 1.2, 9.52], [4.45, 14.3, 0.01], [0.74, 13.18, 3.28], [12.38, 4.88, 11.94], [2.44, 13.47, 10.86], [4.4, 9.71, 10.51], [14.41, 8.63, 11.19], [5.96, 8.12, 13.98], [10.71, 6.45, 2.64], [7.74, 1.24, 0.13], [1.71, 7.3, 9.62], [3.4, 4.59, 13.95], [5.76, 4.11, 0.73], [4.13, 10.53, 1.59], [5.38, 6.92, 8.24], [9.59, 11.68, 8.97], [10.36, 9.07, 1.8], [14.19, 5.39, 3.54], [2.92, 0.2, 3.46], [14.11, 4.68, 0.67], [1.5, 11.12, 13.81], [9.7, 4.01, 11.85], [13.59, 3.52, 8.64], [11.86, 3.23, 1.54], [5.75, 4.49, 6.96], [8.01, 6.2, 13.45], [13.55, 14.37, 7.09], [10.11, 8.48, 12.63], [7.21, 9.27, 11.24], [6.93, 13.77, 7.53], [13.85, 10.67, 0.65], [1.89, 6.97, 0.59], [12.3, 6.67, 14.05], [6.81, 5.37, 4.48], [10.3, 14.58, 11.13], [8.05, 7.68, 5.66], [5.49, 11.82, 14.04], [6.28, 9.65, 3.12], [3.62, 3.04, 9.18]]}}, "density": {"method": "The volume that VASP's r²SCAN+rVV10 gave after the learned potential's quench.", "known_error": "It was about 4% under the measured density in 32 chalcogenide glasses and films.", "g_per_cm3": 5.31}, "thermal_conductivity": {"method": "Calculated by the harmonic theory of Allen and Feldman, in r²SCAN+rVV10 without spin, by our plane-wave PAW DFT code. That relaxed the cell's atoms again at its volume, to 0.003 eV/Å, and found its force constants by perturbation theory, at 420 eV and Γ. They were interpolated to 4×4×4 wavevectors. The long-ranged forces of the Born charges are left out in this cell, where the filled and empty levels at that k-point, which may be a defect's, lie within 0.5 eV, and the levels there are smeared by 0.05 eV. A mode's diffusivity sums its couplings to the others by the heat flux, and we gave that sum's delta function a Gaussian's standard deviation of 0.32 meV, which is four spacings of the lower half of the modes. The modes have Bose–Einstein statistics, and the structure is frozen at every temperature. Anharmonicity, the long free paths of sound waves, any electrons' heat and a film's interfaces are left out.", "known_error": "It usually reads low, and it failed its check on changes. For about 35 chalcogenide glasses and films at room temperature, it gave a median of about 0.75 of the measured value, and 0.6 to 1.15 for eight in ten. Most bulk selenides read about 0.7, as did Ge₂Sb₂Te₅, the best-measured film, while one laboratory's films and two Te-rich glasses mostly read high. It followed the changes among bulk Ge–Ga–Se glasses, but among like tellurides it did worse than assuming none. Other temperatures are unchecked, and many such glasses soften or crystallise below 600 K.", "at_300_k_w_per_m_k": 0.145, "along_x_y_and_z_at_300_k_w_per_m_k": [0.144, 0.142, 0.147], "by_temperature_w_per_m_k": {"100 K": 0.136, "150 K": 0.141, "200 K": 0.143, "250 K": 0.144, "300 K": 0.145, "400 K": 0.145, "500 K": 0.146, "600 K": 0.146}}, "run_times": ["r²SCAN+rVV10 relaxation, perturbation theory and Allen–Feldman sums in our DFT code (98 atoms): 3,431 s on 16 vCPUs (AMD EPYC)."]}